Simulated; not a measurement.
{"formula": "CaFe2(P2O7)2", "space_group": "P-1", "property": "electronic permittivity and Born charges", "method": {"name": "HSE06 perturbation theory, with the ions held, on the structure from r²SCAN+U (U = 2.5 eV on Fe), in its magnetic order", "program": "dft", "known_error": "In our tests of HSE06 on 15 magnetic insulators, beside four in which it gave no value or didn't finish, the electronic permittivity was typically 6% from the measured one, and no crystal's mean error was much over 10%, except in two compounds of Eu, whose values were 20 and 51% too high."}, "notes": ["The indices and the reflectance, at normal incidence, hold well below the gap and above the vibrations, and the polarisability is by Clausius and Mossotti's relation. A single permittivity is a mean over directions, and the single index and the reflectance follow from the mean electronic permittivity. The principal indices are listed lowest first, and the birefringence is their spread.", "Tensors have x along a and y in the plane of a and b, and a Born tensor is that of the atom at its site's listed position, with a row for each direction of the field. An element's sites are numbered in the structure's order.", "The structure's stability wasn't tested in HSE06.", "The remaining notes are on the crystal's structure and ground state.", "In our tests on oxides, the gap in r²SCAN with a U missed measured ones by 0.5 eV on average, and was about as often too wide as too narrow.", "r²SCAN+U can choose the wrong magnetic order, or give one to a crystal that really has none."], "structure": {"cell": {"a": 4.794, "b": 7.06, "c": 7.817, "alpha": 89.41, "beta": 88.05, "gamma": 72.41}, "sites": [["Ca", "1a", 0, 0, 0], ["Fe", "1b", 0, 0, 0.5], ["Fe", "1e", 0.5, 0.5, 0], ["P", "2i", 0.0408, 0.3802, 0.2452], ["P", "2i", 0.3852, 0.2189, 0.7112], ["O", "2i", 0.0912, 0.2039, 0.3612], ["O", "2i", 0.1014, 0.6604, 0.9191], ["O", "2i", 0.1842, 0.0863, 0.7224], ["O", "2i", 0.1885, 0.438, 0.6615], ["O", "2i", 0.3188, 0.4331, 0.2076], ["O", "2i", 0.385, 0.8276, 0.4295], ["O", "2i", 0.5071, 0.2289, 0.8902]], "relaxed_in": "r²SCAN+U (U = 2.5 eV on Fe)", "starting_structure": "a guess, made by putting other elements into another crystal's structure, and relaxing or resizing it with learned potentials"}, "values": {"electronic_permittivity": 3.04, "refractive_index": 1.74, "principal_refractive_indices": [1.711, 1.735, 1.787], "birefringence": 0.076, "reflectance_below_the_gap": 0.074, "electronic_polarisability_Å3_per_formula_unit": 24.4, "electronic_permittivity_tensor": [[3.09, 0.03, -0.12], [0.03, 3.01, 0], [-0.12, 0, 3.03]], "born_charges_e": [{"site": "Ca", "mean": 2.52, "tensor": [[2.15, -0.1, -0.26], [-0.01, 2.87, -0.15], [-0.05, -0.11, 2.53]]}, {"site": "Fe1", "mean": 4.14, "tensor": [[4.21, -0.28, 0.04], [0.28, 4.2, -0.12], [-1.06, -0.13, 4.01]]}, {"site": "Fe2", "mean": 3.7, "tensor": [[4.07, 0.19, -0.9], [0.04, 3.3, -0.1], [0.24, 0.24, 3.74]]}, {"site": "P1", "mean": 4.13, "tensor": [[4.21, 0.38, 0.08], [-0.07, 4.26, -0.45], [-0.57, -0.75, 3.93]]}, {"site": "P2", "mean": 3.9, "tensor": [[4.21, -0.1, -0.27], [-0.12, 3.8, 0.78], [0.1, 0.72, 3.68]]}, {"site": "O1", "mean": -2.01, "tensor": [[-1.26, -0.45, 0.21], [-0.47, -2.62, 1.23], [0.43, 1.3, -2.13]]}, {"site": "O2", "mean": -1.87, "tensor": [[-2.04, 0.17, -0.72], [0.19, -1.65, 0.03], [-0.69, 0.04, -1.93]]}, {"site": "O3", "mean": -1.86, "tensor": [[-2.25, -0.69, -0.15], [-0.8, -1.56, -0.22], [-0.24, -0.24, -1.76]]}, {"site": "O4", "mean": -1.85, "tensor": [[-1.42, 0.84, 0.07], [0.86, -2.96, -0.26], [0.19, -0.4, -1.18]]}, {"site": "O5", "mean": -1.9, "tensor": [[-2.7, -0.56, 0.94], [-0.42, -1.21, 0.35], [0.96, 0.38, -1.79]]}, {"site": "O6", "mean": -1.88, "tensor": [[-2.36, 0.68, 0.92], [0.84, -1.49, -0.74], [0.89, -0.52, -1.79]]}, {"site": "O7", "mean": -1.84, "tensor": [[-1.61, -0.18, -0.51], [-0.15, -1.75, -0.54], [-0.64, -0.52, -2.18]]}]}, "ground_state": {"method": "r²SCAN+U", "program": "dft", "energy_above_hull_meV_per_atom": 0, "magnetic_order": "ferrimagnetic"}, "notes_on_the_results": {"notes": ["The remaining notes are on the crystal's structure and ground state.", "Its opposed Fe moments are equal, as in an antiferromagnet, and it counts as ferrimagnetic only because no symmetry relates their sites."]}, "run_times": {"this_property": ["HSE06 single point (21 atoms, 24 k-points, spin-polarised): 34 s on 16 vCPUs (AMD EPYC).", "HSE06 DFPT permittivity and Born charges with their ground state (21 atoms, 24 k-points, further k-points of its own for the field's response, spin-polarised): 21 min on 32 vCPUs (Intel Xeon).", "Together these used 11 vCPU-hours."]}}